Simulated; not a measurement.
{"formula": "Hf6ZrTi2", "space_group": "P6/mmm", "property": "electric field gradients and quadrupole couplings", "method": {"name": "r²SCAN", "program": "dft", "known_error": "In our tests on 74 crystals, none a known magnet or with a U, 83 quadrupole couplings lay typically 10% from the measured ones, but small ones can be far off, and in four salts with nearly degenerate d orbitals Fe's Mössbauer splittings were mostly 1.6 to 3 times too large."}, "notes": ["The gradients are for atoms at rest. Vzz is the tensor's principal value of largest size. A coupling is the size of eQVzz/h, for the isotope's tabulated quadrupole moment Q (Stone, IAEA, INDC(NDS)-0833, 2021). A site's number counts its element's sites in the structure's order.", "Spin–orbit coupling is left out, which can move the gradients at and beside Hf. In our tests it moved some heavy elements' by next to nothing, and Bi's in Bi₂Se₃ by over half.", "The gradients are those of the magnetic state, whose order, uneven filling of the orbitals or slight distortion can give a site a gradient or an asymmetry that the structure's symmetry forbids. Where it makes a site's atoms differ, the largest is given. An NQR line leaves out the hyperfine field of that order, which would split it.", "The remaining notes are on the crystal's structure and ground state.", "r²SCAN can give a metal moments that are too large, or that the real one lacks, and can choose the wrong order."], "caution": "Some of these results are doubtful; see the notes after them.", "structure": {"cell": {"a": 4.927, "c": 9.147}, "sites": [["Hf", "2e", 0, 0, 0.3372], ["Hf", "4h", "1/3", "2/3", 0.1731], ["Zr", "1a", 0, 0, 0], ["Ti", "2d", "1/3", "2/3", 0.5]], "relaxed_in": "r²SCAN", "starting_structure": "a calculated one from the Alexandria database"}, "values": {"sites": {"Hf1": {"Vzz_1e21_V_per_m2": 0.99, "asymmetry": 0.0, "isotope": "177Hf", "quadrupole_coupling_size_MHz": 80.7, "highest_NQR_line_MHz": 17.3}, "Hf2": {"Vzz_1e21_V_per_m2": -8.13, "asymmetry": 0.0, "isotope": "177Hf", "quadrupole_coupling_size_MHz": 663, "highest_NQR_line_MHz": 142}, "Zr": {"Vzz_1e21_V_per_m2": -3.23, "asymmetry": 0.0, "isotope": "91Zr", "quadrupole_coupling_size_MHz": 13.8, "highest_NQR_line_MHz": 4.13}, "Ti": {"Vzz_1e21_V_per_m2": 0.19, "asymmetry": 0.0, "Vzz_axis": "along c (towards a neighbouring Hf)", "isotope": "49Ti", "quadrupole_coupling_size_MHz": 1.15, "highest_NQR_line_MHz": 0.247}}}, "ground_state": {"method": "r²SCAN", "program": "dft", "energy_above_hull_meV_per_atom": 60, "magnetic_order": "antiferromagnetic"}, "notes_on_the_results": {"notes": ["At Ti, a coarser mesh of k-points changes the gradient by 6%.", "At Hf1, Hf2 and Zr, a coarser mesh of k-points may change the gradient by up to a quarter, or by 0.04 × 10²¹ V/m² where it is small."]}, "run_times": {"this_property": ["r²SCAN single point with electric field gradients, 2 runs (9 atoms, spin-polarised): 2.8 min (1,183 k-points) and 3.9 min (2,601 k-points) on 16 vCPUs (Intel Xeon)."]}}